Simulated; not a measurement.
{"formula": "Ge2IBr3", "space_group": "C2/m", "property": "Bader charges", "method": {"name": "r²SCAN+rVV10, with Bader's analysis of the density", "program": "our DFT code", "known_error": "In our tests on over 100 crystals, our DFT code's and VASP's mean charges of an element differed by 0.01 e in the median, and by about 0.3 e at most, in perchlorates, where our DFT code's match a calculation with all the electrons."}, "notes": ["Sites are numbered by element in the order of the structure's list, and are given only where an element's atoms differ by 0.05 e or more.", "A Bader charge is not an oxidation state: in a salt it's usually smaller, and in an alloy it also counts how the atoms share the space.", "Our own script averages the atoms' charges, and gives any maximum of the density on a bond between two like atoms of a non-metal or metalloid to those atoms.", "The values leave out spin–orbit coupling.", "The remaining notes are on the crystal's structure and ground state.", "The gap of a halide in r²SCAN+rVV10 is typically 25 to 35% too narrow, by our tests."], "values": {"mean_charges_e": {"Ge": 0.93, "I": -0.35, "Br": -0.51}, "charges_of_unlike_sites_e": {"Ge1": 0.89, "Ge2": 0.97}, "mean_basin_volumes_Å3": {"Ge": 18.5, "I": 42.3, "Br": 36.2}}, "structure": {"cell": {"a": 17.557, "b": 4.058, "c": 14.27, "beta": 131.95}, "sites": [["Ge", "4i", 0.2458, 0, 0.3764], ["Ge", "4i", 0.2344, 0, 0.8669], ["I", "4i", 0.3832, 0, 0.8142], ["Br", "4i", 0.1308, 0, 0.9425], ["Br", "4i", 0.1282, 0, 0.4271], ["Br", "4i", 0.3809, 0, 0.3044]], "relaxed_in": "r²SCAN+rVV10", "starting_structure": "a calculated one from the Alexandria database"}, "ground_state": {"method": "r²SCAN+rVV10", "program": "our DFT code", "energy_above_hull_meV_per_atom": 17, "magnetic_order": "none"}, "run_times": {"this_property": ["Our DFT code, r²SCAN+rVV10 single point with Bader charges (12 atoms, 108 k-points): 11 s on 16 vCPUs (Intel Xeon)."]}}